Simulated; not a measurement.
{"formula": "Rb3AuBi2", "space_group": "C2/c", "property": "relaxed structure and formation energy", "method": {"name": "r²SCAN+rVV10", "program": "our DFT code"}, "notes": ["A learned potential took the relaxation's first steps, and DFT finished it. No distortion of lower symmetry was looked for, except any that an order of spins or orbitals brings, so the crystal may be unstable against one.", "The values with spin–orbit coupling rest on a further run, with no atom moved. All the others leave it out. In our tests on six compounds, our DFT code and VASP differed by 0.01 eV per atom on average in the coupling's effect on the formation energy.", "The hull is built from a list of measured and predicted phases of these elements, in the same method. Most of those were relaxed by a learned potential and then loosely by DFT, which in a few left the potential's cell as it was.", "In our tests the cohesive energies of 22 transition metals missed by 0.4 eV per atom on average, and a compound carries its elements' errors in proportion.", "Without spin–orbit coupling, which lowers free atoms of Tl, Pb, Bi and Po, the cohesive energy is too high.", "A label such as Rb1 counts that element's sites, in the structure's order.", "The formation energy is relative to bcc Rb, fcc Au and rhombohedral Bi.", "Our list of phases has no other structure of this formula, so none was compared.", "With spin–orbit coupling a gap in r²SCAN+rVV10 is usually too narrow, so it needn't be nearer the real one than the gap without."], "caution": "Some of these results are doubtful; see the notes after them.", "values": {"formation_energy_eV_per_atom": -0.447, "energy_above_hull_meV_per_atom": 38, "cohesive_energy_eV_per_atom": 2.35, "band_gap_eV": 0.64, "gap_is_direct": false, "least_direct_gap_eV": 0.94, "density_g_per_cm3": 6.16, "volume_Å3_per_atom": 39.13, "magnetic_order": "none", "formation_energy_with_spin_orbit_eV_per_atom": -0.432, "band_gap_with_spin_orbit_eV": 0.51, "least_direct_gap_with_spin_orbit_eV": 0.75, "dimensions_of_bonding": 3, "is_polar": false, "nearest_neighbours_Å": {"Au–Bi": 2.74, "Rb–Au": 3.37}, "neighbours": {"Rb1": "2 Au at 3.47 and 3.74 Å, 6 Rb (2 at 3.86, 2 at 4.15 and 2 at 4.39 Å) and 6 Bi (2 at 3.94, 2 at 4.14 and 2 at 4.32 Å) [2 more Bi at 4.91 Å]", "Rb2": "2 Au at 3.37 and 3.98 Å, 5 Rb (1 at 3.42 and 4 at 3.86 to 4.49 Å) and 5 Bi at 3.58 to 4.03 Å [1 more Bi at 4.77 Å]", "Au": "2 Bi at 2.74 Å (165° apart) and 6 Rb at 3.37 to 3.98 Å", "Bi": "1 Au at 2.74 Å, 1 Bi at 3.06 Å (Au–Bi–Bi 95°) and 8 Rb at 3.58 to 4.32 Å [1 more Au at 4.30 Å]"}, "lowest_mixture_of_other_formulas": [{"formula": "Rb2AuBi", "space_group": "Cmcm", "share_of_atoms": 0.667, "formation_energy_eV_per_atom": -0.485, "structure_is_by_analogy": true}, {"formula": "RbBi", "space_group": "P2_1/c", "share_of_atoms": 0.333, "formation_energy_eV_per_atom": -0.483, "structure_is_from": "the Materials Project"}], "energy_above_that_mixture_meV_per_atom": 38}, "structure": {"cell": {"a": 11.926, "b": 7.205, "c": 12.057, "beta": 114.98}, "sites": [["Rb", "4e", 0, 0.1932, 0.25], ["Rb", "8f", 0.1981, 0.0926, 0.0735], ["Au", "4e", 0, 0.6745, 0.25], ["Bi", "8f", 0.1031, 0.3745, 0.5871]], "relaxed_in": "r²SCAN+rVV10", "before_relaxation": {"source": "a calculated one from the Alexandria database", "space_group": "C2/c", "cell": {"a": 12.41, "b": 7.383, "c": 12.349, "beta": 115.48}, "sites": [["Rb", "4e", 0, 0.2016, 0.25], ["Rb", "8f", 0.1979, 0.0892, 0.0759], ["Au", "4e", 0, 0.6753, 0.25], ["Bi", "8f", 0.0984, 0.3722, 0.5873]]}}, "notes_on_the_results": {"notes": ["With a gap as narrow as this crystal's, r²SCAN+rVV10 can put the wrong valley lowest, as it does in Ge.", "No moments survive from a start with parallel spins.", "The band gap is indirect, from the zone-boundary point k = (1, 0, 0) to a point near k = (0.28, 0, 0.28). The least direct gap lies at a point near k = (0.4, 0, 0.27). Here k is in the reciprocal axes of the conventional cell.", "Spin–orbit coupling changes the gap by at most a third, and on average narrows the direct gaps by under a third of the least one, so the bands are taken not to be inverted by it.", "Spin–orbit coupling narrows the gap in r²SCAN+rVV10 little, if at all. In our tests on such compounds of Pb, Bi or Po, that gap was typically 20 to 30% narrower than HSE06's, which may itself be too wide."], "on_the_method": {"known_error": "On compounds with a large volume per atom in our tests, it missed measured formation enthalpies by 0.06 eV per atom and volumes by 1.7% on average. Its competing phases and elements may have used any of our builds. Put on one zero, their energies agreed within 0.13 meV per atom in nine of ten, but about one magnetic run in fifty ended in another state."}}, "run_times": {"relaxation_and_ground_state": ["The learned potential PET-MAD, first guess at the structure, which DFT may not use (12 atoms): 12 s on 4 vCPUs (AMD EPYC).", "Our DFT code, r²SCAN+rVV10 single point, 2 runs (12 atoms): 16 s (30 k-points) and 25 s (24 k-points, spin-polarised) on 4 vCPUs (Intel Xeon).", "Our DFT code, r²SCAN+rVV10 single point (12 atoms, 120 k-points): 14 s on 16 vCPUs (Intel Xeon).", "Our DFT code, r²SCAN+rVV10 relaxation, 2 runs (12 atoms): 18 s (96 k-points, 2 steps) and 20 s (48 k-points, 7 steps) on 16 vCPUs (Intel Xeon).", "Our DFT code, r²SCAN+rVV10 single point with band energies, 2 runs (12 atoms, 63 k-points): 17 s (bands at 40 k-points) and 32 s (bands at 103 k-points) on 16 vCPUs (Intel Xeon).", "Our DFT code, r²SCAN+rVV10+SOC single point with band energies, 2 runs (12 atoms, 30 k-points): 30 s (bands at 12 k-points) and 34 s (with a search for the band edges over many further k-points) on 16 vCPUs (Intel Xeon).", "Together these used 48 vCPU-minutes."]}}